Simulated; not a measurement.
{"film": "amorphous Ga₂O₃", "defect": "one N in place of an O", "series": "N atoms in place of O in amorphous Ga₂O₃, from site to site", "method": "Plane-wave PAW DFT in our DFT code, at the one k-point (¼, ¼, ¼) and at the film's own fixed lattice. r²SCAN found the structures, with the middle of a smooth cutoff at 330 eV in the searches and then at 540 eV. HSE06, DD-PBE0 and HISS are single points at those structures, at 510 eV. DD-PBE0 has 1/ε∞ = 0.307 of exact exchange, by the film's calculated ε∞, and HISS is a double range-separated hybrid. An even number of electrons was relaxed without spin, and then tested for a lower magnetic state in r²SCAN, but not in the hybrids. \"HSE06, relaxed\" is no single point, but has each structure converged again in HSE06. At each charge DFT relaxed starting structures about the site. Where a first round of those gave a form of the wanted sort, with an even number of electrons, a learned potential proposed more. The lowest form of that sort was taken, which needn't be the lowest in the cell. Where hops were searched, it then settled, step by step, into any lower minimum that it reaches with its charge kept, either over less than 0.2 eV or, if that minimum is no hop away, by a way no higher than its lowest hop. The film wasn't annealed about it. At −1 it's the ion N³⁻ at the chosen O's site, or within 2.5 Å of it. At 0 that N has one hole, and at +1 it's bonded to a neighbouring O, wherever the two then lie. A lone N with two holes, or one that is bonded to several O, wasn't searched. A single hole counts as trapped if two atoms have at least 0.45 of its spin in r²SCAN, by Hirshfeld's moments. r²SCAN tends to spread a hole, and to distort the film too little about it. It may find none where a hybrid would, and the hybrids' single points may bind one too weakly. That, or a missed form, would make the correlation energy U too low. A formation energy has the Fermi level at the same method's conduction edge, counts N from ½N₂ and O from ½O₂ at rest, and has Kumagai and Oba's correction for a charge's images. A level (q/q′) is the Fermi level at which those charges' lowest forms tie. Unless they say otherwise, levels are counted from the same method's conduction edge in the perfect cell, with its atoms at rest, so a positive one is in the band. The valence edge is that cell's highest filled level, and a level under it means that the holes would rather be in the band. Two charges' forms may lie at different places, and what is calculated from both then includes the energy of that move. The edges are from a 2×2×2 mesh through Γ. Electrons that spread over more than a quarter of the atoms are the band's, and give no value. Atoms' charges and spins, lengths and harmonic wavenumbers are r²SCAN's, the last with all but the defect's own atoms held. A free energy adds the ideal gases, those atoms' modes and an O₂'s spin states, less the chosen O's three modes for each O of the film that those atoms include or replace, and no other change in the film's vibrations or edges. To see whether the glass itself had relaxed, each of r²SCAN's forms was undone and relaxed, which can miss a gain. A form one hop away wasn't, and may include one. It's the end of a hop that was recorded, and others may end lower. In, Ga and Zn count as bonded to O, F or N within 2.65, 2.35 and 2.5 Å, and to Cl within 0.35 more. Two anions are bonded within 2.1 Å, or 2.3 with Cl. A metal's count of O leaves out an added O₂. Its bond to O is broken or made if it passes that length by 0.15 Å on both sides. Coordinates are in Å from the middle of the defect's anions, or from the O that has most of a lone hole, as are a form's distances to the chosen site and to other forms. The film's change leaves out any atom that is added or taken out, with its bonds.", "film's_making": "The film is modelled by 8 cubic, periodic and stoichiometric cells of 180 atoms, with no surface and no hydrogen of their own. A learned potential cooled each from a melt, at 10 K/ps from 1,900 to 700 K, at no pressure. r²SCAN relaxed the cells to zero pressure, though a cube keeps a shear stress of about 1 GPa, and aged them: it put a vacancy (neutral, and +2) or a proton at each O, or a hydride beside each metal atom, relaxed, undid that and relaxed again, and kept any form that was over 0.04 eV lower with no O–O or metal–metal bond. A wider search can still find lower ones. A sputtered or ALD film isn't made so, and its structure may differ.", "known_errors": "At 30 sites of ten such defects in three compositions, r²SCAN's search was repeated with up to twice the starts and other random shakes. Of their 55 forms, 51 kept their energy within 0.05 eV. The other four differed by 0.3 to 0.5 eV (20 to 35% of r²SCAN's mean gap), two each way, so a search can miss a lower form. In cells four times as large, relaxed again in r²SCAN at the lower cutoff and with no new search, 55 formation energies moved by 0.13 eV, and 39 levels by 0.12 (root mean squares; both about 9% of that gap). Those of charged added O, of two holes and of two trapped electrons moved by up to 0.5. At the same structures, 16 r²SCAN levels differed in VASP by 0.04 eV, and 47 formation energies by 0.08 (root mean squares; 3 and 6% of that gap). From each method's conduction edge, 27 two-electron levels of added O, and of N, F or Cl in an O's place, lay on average 0.60 eV higher in r²SCAN than in the RPA with G₀W₀'s edge, and 0.42 higher in HSE06 (20 and 14% of G₀W₀'s gap). DD-PBE0's and HISS's differed from the RPA's by 2 and 4% of it (root mean squares).", "lab_check": "No energy or level of this defect in an amorphous film was compared with a measurement, so those and their trends with composition are unchecked. In crystals, the enthalpies of making Zn₃N₂, GaN and InN from their metals' oxides and N₂, with O₂ given off, were compared with measured ones, at 298 K and with r²SCAN's harmonic modes. HSE06's were 8% too low (0.39 eV for each N; a root mean square), which misses our bar of 0.2 eV, DD-PBE0's 8%, r²SCAN's 6% and HISS's 3%. HSE06's changes between metals were off by 22% of the measured changes, within our bar of 50%. In crystalline ZnO, the (0/−1) level's depth under the conduction edge was compared with a measured optical threshold. HSE06's was 45% too shallow (0.95 eV), which misses our bar of 0.3 eV, r²SCAN's 72%, DD-PBE0's 30% and HISS's 27%, though a threshold can overstate a level's depth. There HSE06 puts most of the neutral form's hole on N, as is observed. The level's change between oxides is unchecked. HSE06's gap of amorphous InGaZnO₄ is 21% under measured ones, and DD-PBE0's and HISS's are 8 to 9% over.", "cell": {"atoms": "Ga72 O108", "side_Å": 12.74, "film's_density_g/cm³": 5.26}, "site": "cell 3, site 104 (Ga3), an O that was chosen at random, apart from its cell's others", "that_O_in_the_perfect_film": {"its_metals_(and_how_many_O_each_has)": "Ga at 1.81 Å (5 O), Ga at 1.87 Å (5 O), Ga at 1.92 Å (5 O)", "Bader_charge_e": -1.32, "electron's_potential_energy_over_the_mean_at_O_eV": -0.03, "atoms_within_3.5_Å_of_it_xyz": "O 0.00 0.00 0.00; Ga -0.40 -1.18 -1.32; Ga 1.57 -0.63 0.78; Ga -0.98 1.34 0.96; O 0.67 0.11 2.40; O 1.43 -1.98 -0.67; O 0.59 2.52 0.52; O -1.97 -0.17 1.84; O -2.01 -0.34 -2.01; Ga -0.67 -1.28 2.49; O -2.21 1.84 -0.37; O 0.10 1.47 -2.66; Ga 0.52 2.73 -1.37; O 3.09 0.30 0.32; O 0.58 -1.09 -2.96; O -0.45 -2.88 1.54; O -1.30 -2.81 -1.23"}, "cell's_gap_eV": {"r²SCAN": 2.41, "HSE06": 3.58, "DD-PBE0": 4.88, "HISS": 4.64, "HSE06, relaxed": 3.61}, "calculated_static_permittivity_in_the_correction": 11.1, "charges": [{"charge": "+1", "starting_structures": "33", "it_is": "N bonded to an O", "bonds": ["O–N at 1.494 Å"], "its_anions": [{"atom": "O", "its_metals_(and_how_many_O_each_has)": "Ga at 1.88 Å (4 O)", "Bader_charge_e": -0.88}, {"atom": "N", "its_metals_(and_how_many_O_each_has)": "Ga at 1.88 Å (4 O), Ga at 1.96 Å (4 O), Ga at 1.97 Å (4 O)", "Bader_charge_e": -0.92}], "from_the_chosen_site_Å": 1.2, "film's_change": {"furthest_move": "O by 1.28 Å", "move_over_0.5_Å": "1 O", "bonds_broken": "4 Ga–O"}, "atoms_within_3.5_Å_xyz": "O 0.19 0.41 -0.59; N -0.19 -0.41 0.59; Ga -0.75 -1.83 -0.51; Ga 0.45 2.22 -0.12; Ga -1.26 0.64 1.87; Ga 1.29 -1.28 1.55; O 0.36 1.88 1.73; O -2.33 -0.94 -1.19; O -2.52 1.19 0.56; O 0.17 -1.82 -2.21; O 1.05 -2.70 0.17; O 2.84 -0.39 1.15; Ga 3.05 0.34 -0.53; O 2.26 2.05 -0.74; Ga 1.16 -0.29 -3.00; O 2.60 -0.97 -1.77; O 0.34 -0.64 3.21; Ga -2.09 0.04 -2.71", "its_own_atoms'_wavenumbers_cm⁻¹": [855, 758, 625, 543, 336, 210], "highest_filled_Kohn–Sham_level,_where_it's_over_the_valence_edge_and_lies_at_the_defect,_from_the_conduction_edge_eV": {"r²SCAN": -2.11, "HSE06": -3.18, "DD-PBE0": -4.44, "HISS": -4.15, "HSE06, relaxed": -3.12}, "formation_energy_eV": {"r²SCAN": 6.37, "HSE06": 6.56, "DD-PBE0": 7.18, "HISS": 7.23, "HSE06, relaxed": 6.57}, "of_which_the_images'_correction_in_r²SCAN_eV": 0.1, "to_add_for_a_free_energy_eV": {"against": "1 bar of N₂ and 0.2 bar of O₂"}}, {"charge": "0", "starting_structures": "7, of which 1 shared their charge with a band, or had no bond to hold it", "its_anions": [{"atom": "N", "its_metals_(and_how_many_O_each_has)": "Ga at 1.85 Å (4 O), Ga at 1.91 Å (4 O), Ga at 1.93 Å (4 O)", "Bader_charge_e": -1.17, "spin": 0.73}], "atoms_with_at_least_0.1_of_the_hole's_spin": [{"atom": "N", "its_metals_(and_how_many_O_each_has)": "Ga at 1.85 Å (4 O), Ga at 1.91 Å (4 O), Ga at 1.93 Å (4 O)", "Bader_charge_e": -1.17, "spin": 0.73, "is_the_defect's_own_atom": true}], "from_the_chosen_site_Å": 0.06, "film's_change": {"furthest_move": "O by 0.36 Å", "bonds_broken": "1 Ga–O"}, "atoms_within_3.5_Å_xyz": "N 0.00 0.00 0.00; Ga -0.41 -1.11 -1.43; Ga 1.63 -0.67 0.74; Ga -1.01 1.37 0.91; O 0.77 -0.01 2.44; O 1.47 -2.03 -0.73; O 0.61 2.51 0.47; O -1.93 -0.21 1.81; Ga -0.62 -1.33 2.46; O -2.24 1.86 -0.41; O -2.04 -0.32 -2.10; O 0.11 1.42 -2.62; O 3.13 0.29 0.28; Ga 0.54 2.78 -1.42; O 0.61 -1.11 -3.03; O -1.28 -2.75 -1.35; O -0.46 -2.97 1.49", "formation_energy_eV": {"r²SCAN": 4.82, "HSE06": 4.9, "DD-PBE0": 4.91, "HISS": 4.94, "HSE06, relaxed": 4.87}}, {"charge": "−1", "starting_structures": "24", "it_is": "a nitride ion", "its_anions": [{"atom": "N", "its_metals_(and_how_many_O_each_has)": "Ga at 1.83 Å (4 O), Ga at 1.86 Å (4 O), Ga at 1.93 Å (4 O), Ga at 2.10 Å (4 O)", "Bader_charge_e": -1.6}], "from_the_chosen_site_Å": 0.5, "film's_change": {"furthest_move": "O by 0.54 Å", "move_over_0.5_Å": "1 O", "bonds_broken": "1 Ga–O"}, "atoms_within_3.5_Å_xyz": "N 0.00 0.00 0.00; Ga -0.22 -0.81 -1.63; Ga 1.78 -0.28 0.46; Ga -0.84 1.62 0.63; Ga -0.42 -0.91 1.84; O 1.04 0.42 2.20; O -1.87 0.24 1.74; O 1.68 -1.70 -1.08; O 0.77 2.80 0.17; O -0.36 -2.76 1.17; O -1.87 -0.02 -2.38; O -2.07 2.15 -0.69; O -1.11 -2.48 -1.72; O 2.48 -1.78 1.39; O 3.30 0.64 -0.03; O 0.26 1.75 -2.92; O 0.76 -0.79 -3.30; Ga -3.22 0.68 -1.17", "its_own_atoms'_wavenumbers_cm⁻¹": [821, 726, 411], "highest_filled_Kohn–Sham_level,_where_it's_over_the_valence_edge_and_lies_at_the_defect,_from_the_conduction_edge_eV": {"r²SCAN": -1.86, "HSE06": -2.87, "DD-PBE0": -4.11, "HISS": -3.78, "HSE06, relaxed": -2.89}, "formation_energy_eV": {"r²SCAN": 3.42, "HSE06": 3.13, "DD-PBE0": 2.65, "HISS": 2.9, "HSE06, relaxed": 3.11}, "of_which_the_images'_correction_in_r²SCAN_eV": 0.14, "to_add_for_a_free_energy_eV": {"against": "1 bar of N₂ and 0.2 bar of O₂", "100 °C": -0.05}}], "between_the_charges'_forms_in_r²SCAN_Å": {"+1 and 0": 1.2, "+1 and −1": 1.7, "0 and −1": 0.5}, "levels_from_the_conduction_edge_eV": {"(+1/−1)": {"r²SCAN": -1.48, "HSE06": -1.71, "DD-PBE0": -2.27, "HISS": -2.16, "HSE06, relaxed": -1.73}, "(+1/0)": {"r²SCAN": -1.54, "HSE06": -1.66, "DD-PBE0": -2.27, "HISS": -2.28, "HSE06, relaxed": -1.7}, "(0/−1)": {"r²SCAN": -1.41, "HSE06": -1.76, "DD-PBE0": -2.26, "HISS": -2.04, "HSE06, relaxed": -1.76}}, "those_levels_over_the_valence_edge_eV": {"(+1/−1)": {"r²SCAN": 0.93, "HSE06": 1.86, "DD-PBE0": 2.61, "HISS": 2.48, "HSE06, relaxed": 1.88}, "(+1/0)": {"r²SCAN": 0.87, "HSE06": 1.92, "DD-PBE0": 2.61, "HISS": 2.36, "HSE06, relaxed": 1.91}, "(0/−1)": {"r²SCAN": 1.0, "HSE06": 1.81, "DD-PBE0": 2.62, "HISS": 2.6, "HSE06, relaxed": 1.85}}, "correlation_energy_U,_the_second_electron's_level_less_the_first's_eV": {"r²SCAN": 0.13, "HSE06": -0.1, "DD-PBE0": 0.01, "HISS": 0.24, "HSE06, relaxed": -0.06}, "stablest_of_these_charges_at_the_conduction_edge,_before_any_hop": {"r²SCAN": "−1", "HSE06": "−1", "DD-PBE0": "−1", "HISS": "−1", "HSE06, relaxed": "−1"}, "those_methods_agree_on_it": true, "formation_energy_of_this_site's_bare_vacancy,_before_any_settling_elsewhere,_by_charge_eV": {"+2": {"r²SCAN": 4.94, "HSE06": 5.23, "DD-PBE0": 6.4, "HISS": 6.32, "HSE06, relaxed": 5.28}, "0": {"r²SCAN": 4.23, "HSE06": 4.09, "DD-PBE0": 4.24, "HISS": 4.61, "HSE06, relaxed": 4.09}}, "energy_of_filling_it_from_½N₂,_with_electrons_at_the_conduction_edge_eV": {"from charge 0 to −1": {"r²SCAN": -0.81, "HSE06": -0.95, "DD-PBE0": -1.6, "HISS": -1.71, "HSE06, relaxed": -0.98}, "from charge +2 to −1": {"r²SCAN": -1.53, "HSE06": -2.1, "DD-PBE0": -3.75, "HISS": -3.42, "HSE06, relaxed": -2.17}}, "note_on_the_runs": "A run of rough relaxations has up to four, with the time of all and the steps of the longest.", "run_times": ["rough r²SCAN relaxations of a search, in our DFT code, 26 runs (180 atoms): 101 to 2,563 s each on 4 vCPUs (AMD EPYC, Intel Xeon).", "relaxations with a learned potential, and not DFT, 2 runs (180 atoms): 7 to 8 s each on one shared H100.", "r²SCAN relaxation and single point, in our DFT code, 4 runs (180 atoms): 239 to 769 s each on 8 vCPUs (AMD EPYC, Intel Xeon).", "single points in HSE06, DD-PBE0, HISS, with the search for lower states, in our DFT code, 3 runs (180 atoms): 60 to 119 s each on one H100.", "HSE06 relaxation and single point, in our DFT code, 3 runs (180 atoms): 22 to 46 s each on one H100.", "r²SCAN force constants by finite differences, in our DFT code, 3 runs (180 atoms): 187 to 730 s each on 8 vCPUs (AMD EPYC, Intel Xeon).", "the molecule N₂ in each method, with its modes, in our DFT code (2 atoms): 323 s on 8 vCPUs (Intel Xeon).", "the molecule O₂ in each method, in our DFT code (2 atoms): 46 s on one H200.", "rough r²SCAN relaxations of a search, in our DFT code (180 atoms): 42 s on 8 vCPUs (AMD EPYC).", "single points in HSE06, DD-PBE0, HISS, with the search for lower states, in our DFT code (180 atoms): 44 s on one H200.", "HSE06 relaxation and single point, in our DFT code (180 atoms): 22 s on one H200.", "single points in r²SCAN, HSE06, DD-PBE0, HISS, with the search for lower states, in our DFT code (180 atoms): 117 s on one H200.", "single points in HSE06, with the search for lower states, in our DFT code (180 atoms): 40 s on one H200."]}